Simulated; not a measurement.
{"formula": "Hf3O3N2", "space_group": "Cmcm", "property": "effective masses", "method": {"name": "r²SCAN without spin–orbit coupling or phonons, as the bare bands' conductivity masses, averaged over each edge's carriers at 300 K", "program": "The DFT code and BoltzTraP2 26.3.1", "known_error": "In our tests against HSE06 with spin–orbit coupling, r²SCAN's mean masses were 8% off for the electrons of 12 semiconductors and 13% off for the holes of nine, which were mostly too light."}, "notes": ["A carrier's mass is the harmonic mean over directions.", "The distance to the next band is the least at one k-point, among the states within 0.1 eV of the edge.", "Coordinates of k are in the reciprocal axes of the conventional cell.", "The remaining notes are on the crystal's structure and ground state.", "The gap in r²SCAN is typically 20 to 30% too narrow, by our tests."], "caution": "The crystal's structure or ground state is in some doubt; see the notes after the results.", "structure": {"cell": {"a": 4.031, "b": 10.51, "c": 10.535}, "sites": [["Hf", "4c", 0, 0.1918, 0.25], ["Hf", "8f", 0, 0.1438, 0.5571], ["O", "4c", 0, 0.7519, 0.25], ["O", "8f", 0, 0.0436, 0.116], ["N", "8f", 0, 0.3008, 0.0789]], "relaxed_in": "r²SCAN", "starting_structure": "a calculated one from the Materials Project"}, "values": {"electron_mass_mₑ": 1.2, "electron_masses_by_direction_mₑ": {"along a": 0.49, "along b": 2.2, "along c": 18}, "electron_density_of_states_mass_mₑ": 2.6, "effective_density_of_conduction_states_at_300_K_per_cm3": 1.1e+20, "conduction_bottom_at": "zone-boundary point k = (0, 1, 0)", "distance_to_the_next_conduction_band_eV": 0.0, "hole_mass_mₑ": 1.2, "hole_masses_by_direction_mₑ": {"along a": 0.82, "along c": 1.2, "along b": 2.4}, "hole_density_of_states_mass_mₑ": 1.5, "effective_density_of_valence_states_at_300_K_per_cm3": 4.6e+19, "valence_top_at": "Γ", "distance_to_the_next_valence_band_eV": 0.11}, "ground_state": {"method": "r²SCAN", "program": "dft", "energy_above_hull_meV_per_atom": 25, "magnetic_order": "none"}, "notes_on_the_results": {"notes": ["The remaining notes are on the crystal's structure and ground state.", "The crystal lies 25 meV per atom above another structure of this formula, one from our own calculations in space group Cmc2_1."]}, "run_times": {"this_property": ["r²SCAN single point with band energies (16 atoms, 48 k-points, bands at 56 k-points): 20 s on 4 vCPUs (AMD EPYC).", "r²SCAN single point with band energies, 5 runs (16 atoms, 48 k-points): from 10 s (bands at 90 k-points) to 19 s (bands at 277 k-points) on 16 vCPUs (AMD EPYC), summing to 74 s.", "BoltzTraP2, band interpolation and Boltzmann transport (16 atoms, 6 bands, 640 irreducible k-points): 22 s on 4 vCPUs (AMD EPYC).", "Together these used 23 vCPU-minutes."]}}